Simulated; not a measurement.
{"formula": "Na5Os3O12", "space_group": "P31m", "property": "electric field gradients and quadrupole couplings", "method": {"name": "r²SCAN", "program": "dft", "known_error": "These runs use the DFT code's usual PAW data, as the ground state did."}, "notes": ["The gradients are for atoms at rest. Vzz is the tensor's principal value of largest size. A coupling is the size of eQVzz/h, for the isotope's tabulated quadrupole moment Q (Stone, IAEA, INDC(NDS)-0833, 2021). A site's number counts its element's sites in the structure's order.", "Spin–orbit coupling is left out, which can move the gradients at and beside Os. In our tests it moved some heavy elements' by next to nothing, and Bi's in Bi₂Se₃ by over half.", "We haven't compared a gradient at Os with measurement, so the known error doesn't cover it.", "The gradients are those of the magnetic state, whose order, uneven filling of the orbitals or slight distortion can give a site a gradient or an asymmetry that the structure's symmetry forbids. Where it makes a site's atoms differ, the largest is given. An NQR line leaves out the hyperfine field of that order, which would split it.", "The remaining notes are on the crystal's structure and ground state.", "Without a U, r²SCAN can turn an insulating oxide or halide with moments into a metal.", "r²SCAN can give a metal moments that are too large, or that the real one lacks, and can choose the wrong order."], "caution": "The crystal's structure or ground state is in some doubt; see the notes after the results.", "values": {"sites": {"Na1": {"Vzz_1e21_V_per_m2": 0.0}, "Na2": {"Vzz_1e21_V_per_m2": 1.49, "asymmetry": 0.42, "isotope": "23Na", "quadrupole_coupling_size_MHz": 3.75, "highest_NQR_line_MHz": 1.93}, "Os": {"Vzz_1e21_V_per_m2": 21.5, "asymmetry": 0.33, "Vzz_axis": "at right angles to c", "isotope": "189Os", "quadrupole_coupling_size_MHz": 447, "highest_NQR_line_MHz": 228}, "O1": {"Vzz_1e21_V_per_m2": 6.98, "asymmetry": 0.05, "isotope": "17O", "quadrupole_coupling_size_MHz": 4.32, "highest_NQR_line_MHz": 1.3}, "O2": {"Vzz_1e21_V_per_m2": 7.47, "asymmetry": 0.2, "isotope": "17O", "quadrupole_coupling_size_MHz": 4.63, "highest_NQR_line_MHz": 1.38}, "O3": {"Vzz_1e21_V_per_m2": -6.05, "asymmetry": 0.08, "isotope": "17O", "quadrupole_coupling_size_MHz": 3.75, "highest_NQR_line_MHz": 1.12}}}, "structure": {"cell": {"a": 9.439, "c": 3.187}, "sites": [["Na", "2b", "1/3", "2/3", 0], ["Na", "3c", 0.285, 0, 0.0043], ["Os", "3c", 0.6631, 0, 0.5763], ["O", "3c", 0.5331, 0, 0.0268], ["O", "3c", 0.7934, 0, 0.0275], ["O", "6d", 0.2142, 0.7749, 0.485]], "relaxed_in": "r²SCAN", "starting_structure": "a guess, made by putting other elements into another crystal's structure, and relaxing or resizing it with learned potentials"}, "ground_state": {"method": "r²SCAN", "program": "dft", "energy_above_hull_meV_per_atom": 16, "magnetic_order": "ferromagnetic", "kind_of_order_is_decided_in_this_method": false}, "notes_on_the_results": {"notes": ["By Löwdin's projections in the DFT code, Os's d orbitals hold 5.63 electrons, and dxy + dx²−y² − (dxz + dyz)/2 − dz² is −0.46, with z along the axis of Vzz. These counts move charge from anions to cations, so they compare only between sites with like neighbours, and to about 0.03 electron. A positive imbalance makes Vzz more positive, but uneven p orbitals, which aren't counted, often outweigh it.", "At Na1, Vzz is under 0.005 in size, and is counted as zero.", "At Na2, O1, O2 and O3, a coarser mesh of k-points may change the gradient by up to a quarter, or by 0.04 × 10²¹ V/m² where it is small.", "The remaining notes are on the crystal's structure and ground state.", "The magnetic order is undecided, since a rougher run with opposed spins, which are slight within the atomic spheres, ended near or below parallel spins and wasn't followed up."]}, "run_times": {"this_property": ["r²SCAN single point with electric field gradients (20 atoms, 980 k-points, spin-polarised): 60 s on 16 vCPUs (Intel Xeon).", "r²SCAN single point with electric field gradients on a coarser k-mesh as a check (20 atoms, 432 k-points, spin-polarised): 13 min on 4 vCPUs (Intel Xeon).", "r²SCAN single point (20 atoms, 432 k-points, spin-polarised): 2.9 min on 16 vCPUs (Intel Xeon).", "Together these used 1.9 vCPU-hours."]}}